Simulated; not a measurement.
{"material": "amorphous Ta₈₉Nb₁₁ oxide", "family": "optical oxide films and glasses", "design": {"base": "Ta", "second": "Nb", "second_percent": 11, "third": null, "third_percent": 0, "fourth": null, "fourth_percent": 0}, "nominal_atomic_percent": {"Nb": 3.14, "O": 71.43, "Ta": 25.43}, "method": "The learned potential PET-MAD-S 1.6 cooled 6 melts of about 98 atoms (starting temperature 4100 to 4500 K) at 90 to 98 K/ps, with its pressure corrected to DFT's, to 45% of their starting temperature, and then to 300 K in a few ps. r²SCAN+rVV10 then relaxed each glass's atoms and volume at 0 K. Springs kept the hot anions from pairing. So fast a quench leaves more disorder than a real glass has, and the composition may really crystallise or unmix. VASP then calculated the cells in r²SCAN+rVV10 at one k-point, without spin. A cell counts as relaxed if no force is over 0.15 eV/Å. A learned potential proposes how the ions follow a strain or a field, and directions in which it slides are pinned. That can leave one cell's modulus a fifth too high. The moduli are Voigt's averages, an upper bound. Neighbours are counted within 1.32 times the cation's usual distance to its three nearest anions, and their means are over the cations. The mean bond length averages each kind of bond's median. The formation energy is from the elements' crystals and molecules, whose runs had their own cutoff and k-meshes, with no correction. The electrons' responses are plain r²SCAN's. The spectrum is of independent electrons on a finer mesh, with the empty bands raised by HSE06's shift. Tauc's line is fitted where α is 30,000 to 200,000 per cm, and no gap is given where it ends well below the cells' lowest transitions. The index is at 633 nm, from ε∞ in a finite field, with that spectrum's dispersion.", "check_against_measurements": {"summary": "Against measurements on dense films and bulk glasses of oxides and oxynitrides, this method's mean error, and its root-mean-square error in a change, were: density 1% low and 5% (45 cases); Young's modulus 18% low and 21% (29 cases); index 1% high and 3% (34 cases); dielectric constant κ 3% low and 37% (76 cases); Tauc gap 13% low and 23% (31 cases, and 1 with no value). Over amorphous materials of all sorts, they were 1% high and 2% for 50 bond lengths, and 1% high and 13% for 53 coordination numbers. No formation energy or thermal conductivity was compared.", "properties": {"density": {"bar": "met", "least_change_taken_as_resolved": "12%"}, "Young's modulus": {"bar": "missed, with an error in a change of 21% (23% among films), against a bar of 11% and 64% for predicting no change", "least_change_taken_as_resolved": "26%"}, "refractive index": {"bar": "missed, with an error in a change of 4.1% among films, against a bar of 3.5% and 19% for predicting no change", "least_change_taken_as_resolved": "7%"}, "dielectric constant κ": {"bar": "missed, with an error in a change of 37% (45% among films), against a bar of 15% and 90% for predicting no change", "least_change_taken_as_resolved": "57%"}, "Tauc gap": {"bar": "missed, with an error in a change of 23%, against a bar of 9% and 39% for predicting no change", "least_change_taken_as_resolved": "26%"}, "mean bond length": {"bar": "missed, with an error in a change of 2.7% among films, against a bar of 2% and 22% for predicting no change", "least_change_taken_as_resolved": "4%"}, "mean coordination number": {"bar": "missed, with an error in a change of 13% (15% among films), against a bar of 10% and 69% for predicting no change", "least_change_taken_as_resolved": "17%"}}}, "density_g_per_cm3": {"mean": 7.123, "standard_error": 0.095, "cells": 6}, "youngs_modulus_gpa": {"mean": 91.246, "standard_error": 3.848, "cells": 6}, "refractive_index": {"mean": 2.105, "standard_error": 0.011, "cells": 4}, "static_dielectric_constant": {"mean": 19.364, "standard_error": 0.808, "cells": 4}, "tauc_gap_ev": {"mean": 4.507, "standard_error": 0.034, "cells": 4}, "mean_coordination": {"mean": 5.613, "standard_error": 0.056, "cells": 6}, "mean_bond_length_angstrom": {"mean": 1.955, "standard_error": 0.004, "cells": 6}, "formation_energy_ev_per_atom": {"mean": -3.006, "standard_error": 0.005, "cells": 6}, "reuss_lower_bound_on_youngs_modulus_gpa": 81.24, "neighbours": {"Nb": {"O": {"number": 5.556, "median_distance_angstrom": 1.949}}, "O": {"Nb": {"number": 0.238, "median_distance_angstrom": 1.949}, "Ta": {"number": 2.007, "median_distance_angstrom": 1.956}}, "Ta": {"O": {"number": 5.62, "median_distance_angstrom": 1.956}}}, "spectrum": {"note": "Near and below the gap it includes the defect states that so fast a quench leaves.", "photon_energy_ev": [3.5, 4.0, 4.5, 5.0, 5.5, 6.0, 6.5, 7.0, 7.5], "epsilon_2": [0.0, 0.0, 0.029, 0.721, 2.6, 4.693, 5.711, 5.536, 5.141]}, "notes_on_the_results": {"remarks": ["HSE06's highest filled and lowest empty levels at Γ, which may be a defect's, lie 4.59, 4.14, 4.37, 4.65 eV apart in the cells. It puts the six levels on each side of the gap 1.06 eV further apart, on average, than r²SCAN does.", "Tauc's line is fitted to the cells' mean r²SCAN spectrum of independent electrons, raised by that much, where α is 30,000 to 200,000 cm⁻¹. α first reaches 10,000 cm⁻¹ at 4.70 eV and 100,000 cm⁻¹ at 5.15 eV.", "The cells' own indices are 2.128, 2.092, 2.083, 2.119, and those cells' mean density is 7.032 g/cm³."]}, "run_times": ["melt and quench on the learned potential PET-MAD-S 1.6 (with VASP's single points, to correct its pressure), 6 runs (98 atoms): 4,353 to 10,570 s each on 4 vCPUs (AMD EPYC, Intel Xeon).", "r²SCAN+rVV10 relaxation in VASP, 6 runs (98 atoms): 532 to 1,570 s each on 16 vCPUs (AMD EPYC, Intel Xeon).", "r²SCAN response to a field in VASP, 4 runs (98 atoms): 1,392 to 4,024 s each on 16 vCPUs (AMD EPYC, Intel Xeon).", "r²SCAN+rVV10 force constants in VASP, 4 runs (98 atoms): 490 to 1,054 s each on 16 vCPUs (AMD EPYC, Intel Xeon).", "r²SCAN+rVV10 elastic constants in VASP, 6 runs (98 atoms): 915 to 1,708 s each on 16 vCPUs (AMD EPYC, Intel Xeon).", "HSE06 levels in VASP, 4 runs (98 atoms): 247 to 406 s each on 16 vCPUs (AMD EPYC, Intel Xeon).", "r²SCAN optical spectrum in VASP, 4 runs (98 atoms): 523 to 1,354 s each on 16 vCPUs (AMD EPYC, Intel Xeon)."]}